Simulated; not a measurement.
{"formula": "AgAu5", "space_group": "Cm", "property": "orbital make-up of the electronic states", "method": {"name": "r²SCAN, with Löwdin's projections of the states", "program": "our DFT code", "known_error": "In our tests on 61 crystals, our DFT code and VASP agreed within 0.05 eV on a centre and 1 point on a share nine times in ten, but another choice of orbitals often changes a share by 10 to 60% of itself, and typically moves a centre by 0.1 eV, or by 0.3 for an early metal's d and 0.7 for a metal's p."}, "notes": ["Our DFT code projects the states on free atoms' orbitals, made orthogonal by Löwdin's method, and our own script averages over energy, so counts and shares are approximate.", "A shell's centre is the mean energy of the middle 80% of its filled states, over all its element's atoms, and its marks are the means around their 10% and 90% points. Its count includes its share of the bonds, so a formally empty shell has one too.", "Energies are from the Fermi level, and states are counted down to −12 eV. A shell may have gaps between its marks, so its centre is a mean and needn't be a level. Weight in a distant band can pull a mark far out, and the centre too.", "Densities of states are of both spins, and are converged to about 5%, except beside narrow peaks and in dips. Those at the Fermi level are averaged over about 0.1 eV, so beside a steep edge they take in its tail.", "These states are calculated without spin–orbit coupling, which would split Au 5d."], "caution": "Some of these results are doubtful; see the notes after them.", "values": {"filled_shells": {"Ag 4d": {"electrons_per_atom": 9.9, "centre_eV": -4.58, "lower_mark_eV": -6.2, "upper_mark_eV": -2.8}, "Au 5d": {"electrons_per_atom": 9.8, "centre_eV": -4.23, "lower_mark_eV": -6.3, "upper_mark_eV": -2.3}}, "states_at_the_fermi_level_per_eV_per_atom": 0.28, "mean_states_per_eV_per_atom_in_ranges_from_the_fermi_level": {"−1.5 to 0 eV": 0.26, "−0.3 to 0 eV": 0.28, "0 to 0.3 eV": 0.28, "0 to 1.5 eV": 0.26}, "shares_at_the_fermi_level_percent": {"Au 5d": 26, "Ag 4d": 3, "the rest": 72}, "states_at_the_fermi_level_per_eV_per_atom_of_its_element": {"Ag 4d": 0.043, "Au 5d": 0.085}}, "structure": {"cell": {"a": 10.939, "b": 2.847, "c": 7.028, "beta": 106.04}, "sites": [["Ag", "2a", 0, 0, 0], ["Au", "2a", 0.057, 0, 0.6187], ["Au", "2a", 0.3329, 0, 0.6687], ["Au", "2a", 0.3916, 0, 0.2825], ["Au", "2a", 0.6645, 0, 0.3313], ["Au", "2a", 0.7251, 0, 0.9513]], "relaxed_in": "r²SCAN", "starting_structure": "a calculated one from the Alexandria database"}, "ground_state": {"method": "r²SCAN", "program": "our DFT code", "energy_above_hull_meV_per_atom": 15, "magnetic_order": "none"}, "notes_on_the_results": {"notes": ["Within 1.5 eV of the Fermi level the density of states, per eV and atom and averaged over about 0.1 eV, is highest (0.28) at −0.05 eV. Within 1.5 eV of the Fermi level it is lowest (0.25) at +0.45 eV.", "The rest of the states lies in shells that aren't named, such as most elements' outer s, or in no orbital, as between the atoms. At the Fermi level it is so large that the named shells are a poor description. Most metals' empty p shells aren't projected on, so their neighbours' counts and shares take in part of that weight."]}, "run_times": {"this_property": ["Our DFT code, r²SCAN single point with density of states (6 atoms, 1,014 k-points, 5,760-point k-mesh for the density of states): 90 s on 16 vCPUs (AMD EPYC)."]}}